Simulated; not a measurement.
{"material": "amorphous La₇₅Hf₂₅ oxide", "nominal_atomic_percent": {"Hf": 9.52, "La": 28.57, "O": 61.9}, "how_its_cells_were_made": "The learned potential PET-MAD-S 1.6 cooled 6 melts of about 98 atoms (starting temperature 4300 to 4500 K) at 94 to 290 K/ps, with its pressure corrected to DFT's, to 45% of their starting temperature, and then to 300 K in a few ps. VASP, in r²SCAN+rVV10 without spin, then relaxed each glass's atoms and volume at 0 K. Springs kept the hot anions from pairing. So fast a quench leaves more disorder than a real glass has, and the composition may really crystallise or unmix.", "cells": 6, "density": {"method": "The volume that VASP's r²SCAN+rVV10 gave after the learned potential's quench.", "known_error": "It was 4% from the measured density (root mean square) in 45 oxide glasses and dense films.", "g_per_cm3": 7.0}, "thermal_conductivity": {"method": "Calculated by the harmonic theory of Allen and Feldman, in r²SCAN+rVV10 without spin, by our plane-wave PAW DFT code. That relaxed each cell's atoms again at its volume, to 0.003 eV/Å, and found its force constants by perturbation theory, at 500 eV and Γ. They were interpolated to 4×4×4 wavevectors, with the long-ranged forces of the Born charges. A mode's diffusivity sums its couplings to the others by the heat flux, and we gave that sum's delta function a Gaussian's standard deviation of 0.86 to 0.87 meV, which is four spacings of the lower half of the modes. The modes have Bose–Einstein statistics, and the structure is frozen at every temperature. Anharmonicity, the long free paths of sound waves, any electrons' heat and a film's interfaces are left out.", "known_error": "It usually reads low, and it failed its check on films. For about 55 bulk oxide glasses at room temperature, it gave a median 0.8 of the measured value, and 0.65 to 1.1 for eight in ten. About a quarter of those were measured as diffusivities, which we multiplied by our own heat capacities. For 19 oxide and nitride films the median was 0.8 too, but that range was 0.5 to 1.6, and it predicted the changes between one laboratory's films no better than assuming none. In–Zn and In–Ga–Zn oxides read 0.45 to 0.75, and no oxide of Hf or Zr could be checked. Other temperatures are nearly unchecked, and the cold values can be much lower still, as Si₃N₄'s was at 100 K.", "numerical_tests": "In tests on three to fourteen oxide cells each, other k-points, a higher cutoff or HSE06 moved the value at 300 K by under 2%. Twice the atoms moved Al₂O₃'s by 2%, and SiO₂'s by −1 ± 8%. VASP's force constants, with our own sum, agreed within 3% in two cells.", "cautions": ["Some of these results are doubtful; see the notes after them."], "at_300_k_w_per_m_k": 0.748, "its_standard_error_over_the_cells": 0.01, "by_cell_at_300_k_w_per_m_k": {"1": 0.758, "2": 0.729, "3": 0.77, "4": 0.722, "5": 0.724, "6": 0.787}, "thermal_diffusivity_at_300_k_mm2_per_s": 0.342, "by_temperature_w_per_m_k": {"100 K": 0.433, "150 K": 0.566, "200 K": 0.654, "250 K": 0.711, "300 K": 0.748, "400 K": 0.792, "500 K": 0.816, "600 K": 0.829}, "notes_on_the_results": {"cautions": ["In cell 1, the Bragg reflections are near or over our limit for a glass, so there may be some crystalline order.", "In cell 1, some interpolated modes away from Γ are imaginary, and are left out."]}}, "minimum_thermal_conductivity": {"method": "Cahill and Pohl's formula, for comparison, with the speeds of sound from Voigt's averages of VASP's r²SCAN+rVV10 elastic constants. For those a learned potential proposed how the ions follow a strain.", "known_error": "For about 75 oxides and nitrides, the value at 300 K was a median 1.0 times the measured one, and 0.7 to 1.6 for eight in ten. Such cells' Young's moduli average about a fifth under the measured ones, so the speeds are probably a tenth low.", "longitudinal_and_transverse_speeds_km_per_s": [4.55, 2.27], "at_300_k_w_per_m_k": 0.74, "at_high_temperature_w_per_m_k": 0.8}, "thermodynamics": {"method": "Our harmonic sums over the same r²SCAN+rVV10 modes of our DFT code, at constant volume.", "known_error": "They weren't checked against measurements. They leave out anharmonicity, expansion, the glass transition and the configurational entropy.", "heat_capacity_j_per_g_k": {"100 K": 0.157, "150 K": 0.22, "200 K": 0.264, "250 K": 0.293, "300 K": 0.313, "400 K": 0.336, "500 K": 0.349, "600 K": 0.356}, "vibrational_entropy_at_300_k_j_per_k_and_mole_of_atoms": 25.3, "zero_point_energy_mev_per_atom": 52.5}, "vibrations": {"method": "Our sums over the same harmonic r²SCAN+rVV10 modes and Allen–Feldman diffusivities of our DFT code, with the cells pooled. A participation ratio is 1 where all atoms share a mode's energy equally.", "known_error": "They weren't checked against measurements. In four cells of various glasses, VASP's wavenumbers agreed within about 5 cm⁻¹ (root mean square). So small a cell describes the lowest band poorly, and overstates a localised mode's participation ratio.", "columns": ["per cent of the modes", "their mean diffusivity in mm²/s", "per cent of the conductivity at 300 K", "their mean participation ratio at Γ", "per cent of the infrared intensity at Γ, by the Born charges of every cell"], "by_wavenumber_per_cm": {"0 to 50": [3.2, 0.726, 8.2, 0.24, 0.3], "50 to 100": [11.9, 0.466, 19.3, 0.28, 1.7], "100 to 150": [12.9, 0.41, 18.0, 0.31, 4.5], "150 to 200": [11.1, 0.307, 11.3, 0.37, 9.1], "200 to 250": [9.5, 0.235, 7.1, 0.38, 16.5], "250 to 300": [9.5, 0.285, 8.2, 0.34, 26.6], "300 to 350": [9.2, 0.305, 8.0, 0.33, 15.4], "350 to 400": [7.6, 0.294, 6.1, 0.32, 9.5], "400 to 450": [6.1, 0.258, 4.0, 0.27, 4.6], "450 to 500": [5.4, 0.286, 3.6, 0.3, 4.1], "500 to 550": [5.2, 0.292, 3.2, 0.28, 3.2], "550 to 600": [3.7, 0.287, 2.1, 0.24, 2.7], "600 to 650": [1.7, 0.253, 0.8, 0.17, 0.8], "650 to 700": [1.8, 0.051, 0.1, 0.11, 0.5], "700 to 750": [1.0, 0.017, 0.0, 0.05, 0.4], "750 to 800": [0.1, 0.02, 0.0, 0.03, 0.1]}}, "dielectric_response": {"method": "Perturbation theory in r²SCAN+rVV10 by our DFT code, on a shifted 2×2×2 mesh, with the ions' part from the harmonic modes at Γ. One soft mode can dominate that part in a cell, so these are medians over every cell.", "known_error": "These weren't themselves checked against measurements. In 356 oxide cells both constants were a median 2% above those of a method in VASP, whose static constant erred by about 25% against measured oxides. That one was 1.6 to 1.8 times too high for five of nine films with much La or Zr, and only 0.4 to 0.6 of the four highest measured constants, those of Nb₂O₅, SrTa₂O₆, LaLuO₃ and a bismuth borate.", "electronic_dielectric_constant": 4.29, "static_dielectric_constant": 25.8, "mean_born_charges_e": {"Hf": 4.75, "La": 4.12, "O": -2.63}}, "notes_on_the_results": {"remarks": ["1 of the 6 melts showed Bragg peaks at first, and ended amorphous only when cooled again, faster."]}, "run_times": ["r²SCAN+rVV10 relaxation, perturbation theory with a field and Allen–Feldman sums in our DFT code, 6 runs (97 to 100 atoms): 674 to 880 s each on 16 vCPUs (AMD EPYC)."]}